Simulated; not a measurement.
{"formula": "AgCu7F12", "space_group": "Im-3", "property": "magnetic moments under pressure", "method": {"name": "r²SCAN, from cells of slightly less and more volume with the shape and atoms relaxed, at 0 K", "program": "dft", "known_error": "In our tests of r²SCAN on three strongly magnetic metals, the net moment's fall with pressure was within 12% of the measured one in two of them, but three times too small in YFe₂, and in 29 crystals whose d ln m/d ln V was 1 or more, another meta-GGA found no magnetic order in half, and typically differed by a factor of two in the rest."}, "notes": ["The remaining notes are on the crystal's structure and ground state.", "Without a U, r²SCAN can turn an insulating oxide or halide with moments into a metal.", "r²SCAN can give a metal moments that are too large, or that the real one lacks, and can choose the wrong order."], "caution": "Some of these results are doubtful; see the notes after them.", "structure": {"cell": {"a": 7.732}, "sites": [["Ag", "2a", 0, 0, 0], ["Cu", "6b", 0, 0.5, 0.5], ["Cu", "8c", 0.25, 0.25, 0.25], ["F", "24g", 0, 0.1741, 0.3142]], "relaxed_in": "r²SCAN", "starting_structure": "a calculated one from the Alexandria database"}, "values": {"log_moment_slope_with_log_volume": 0.04, "hydrostatic_bulk_modulus_GPa": 100}, "ground_state": {"method": "r²SCAN", "program": "dft", "energy_above_hull_meV_per_atom": 83, "magnetic_order": "ferromagnetic"}, "notes_on_the_results": {"notes": ["With 2% less and more volume (steps of 0.02 in ln V), and the shape and atoms relaxed, in the same magnetic order, the pressure changes by +2.11 and −1.89 GPa, which is a bulk modulus of 100 GPa.", "The integral of the spin density's size, which is 0.22 μB per atom, changes by −0.08% when squeezed and by +0.08% when stretched, so d ln m/d ln V is 0.04. The net moment doesn't change.", "Its elastic constants didn't settle whether the structure is mechanically stable, and these results are for it with its symmetry kept.", "The remaining notes are on the crystal's structure and ground state.", "The Cu ions lie on a symmetry axis and, by a rough count from the net moment, may have their d level partly filled, and no run started from a Jahn–Teller distortion that alternates from ion to ion. So r²SCAN could have missed a gap that needs such a distortion, or an order of the orbitals or charges."]}, "run_times": {"this_property": ["r²SCAN relaxation in a fixed cell, 3 runs (20 atoms, 8×8×8 k-mesh, spin-polarised): from 21 s (1 step) to 43 s (4 steps) on 16 vCPUs (AMD EPYC), summing to 1.8 min."]}}